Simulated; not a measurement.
{"series": "A molecule breaks one of a surface atom's bonds (the etchant: HF; the proton's relay: none; the surface: Si(100)-(2×1), with one H on each dimer atom; the site: 1; the atom's end groups: F; the atom's bonds to the solid: 3; the dopant: As; the kind of bond: one to the solid)", "what_changes": "the bond", "about": "These values are gathered from the members' own records, and the series may have further members that aren't given here. A pair of members is compared in the methods that have both. The methods disagree on it if two put it in opposite orders, each by more than any stated margin, and it's otherwise too close to tell if one is within that margin. Signs are counted likewise. A percentage is null where the mean size is within the margin. Agreement between methods doesn't show that they're right.", "quantities": [{"quantity": "the barrier from the lowest earlier minimum on the surface to the saddle, in eV", "methods_and_checks": ["Plane-wave PAW DFT on slabs in VASP 6.6.1, with no zero-point terms. A learned potential proposed the structures, r²SCAN+rVV10 converged them, and any other method is a single point on those. Where 17 saddles from the same search were set against experiments, mostly for small molecules on silicon and metals, r²SCAN+rVV10's energy from the gas was off by 0.38 eV on average (70% of their mean size), and too low in 16. Against seven measured activation energies of eliminations from silanes, halodisilanes and germanes in the gas, r²SCAN+rVV10 with zero-point terms was off by 0.18 eV on average (8%), and missed our mark on the changes between like reactions (0.28 eV off, or about 100% of their mean size). On those molecules ωB97M-V (7%) and CCSD(T) (5%) met our marks. The highest step of one atom's removal didn't predict the measured activation energies of eight whole etches of Si and SiO₂, and missed our mark. Three of those, all by halogens or their atoms, had a stage for which no path to a stable product was found, and the other five were off by 0.8 eV on average (about 80%). These checks, and any counts of repeated searches, are from calculations in our DFT code, another code. The quickest 26 of 28 steps that were searched afresh in both codes had the same sort of outcome, though in one a search found only a part of the path. Their r²SCAN+rVV10 barriers and other energies differed by a mean 0.018 eV (under 2%), and by at most 0.05 eV but for two reaction energies (0.13 and 0.28 eV), whose searches probably found different products. The other 2 weren't compared. RPBE has no dispersion term, so can put a state that dispersion binds, as it does a large adsorbed molecule, far too high. The methods' agreement is therefore also counted without it."], "members": [{"member": "to *Si (a back bond)", "note": "Its own record lists a doubt. DFT also followed a path whose top lies 0.21 eV lower. It was passed over for a side reaction or for its product, so there may be an easier way.", "r²SCAN+rVV10": 1.59, "HSE06-D3(BJ)": 1.77, "rev-vdW-DF2": 1.53, "RPBE": 1.67}, {"member": "to *SiH (a dimer bond)", "note": "Its own record lists a doubt.", "r²SCAN+rVV10": 1.49, "HSE06-D3(BJ)": 1.59, "rev-vdW-DF2": 1.43, "RPBE": 1.52}], "agreement": {"margin": 0.03, "all methods but RPBE": {"on_each_member's_sign": {"agree": 2, "disagree": 0}, "on_each_pair's_order": {"agree": 1, "disagree": 0}}, "all methods": {"on_each_member's_sign": {"agree": 2, "disagree": 0}, "on_each_pair's_order": {"agree": 1, "disagree": 0}}, "HSE06-D3(BJ) against r²SCAN+rVV10": {"on_each_member's_sign": {"agree": 2, "disagree": 0}, "on_each_pair's_order": {"agree": 1, "disagree": 0}, "mean_difference": 0.14, "mean_absolute_difference_as_percent_of_the_mean_size": 9.1, "mean_absolute_difference_in_changes_between_members_as_percent_of_their_mean_size": 80.0}, "rev-vdW-DF2 against r²SCAN+rVV10": {"on_each_member's_sign": {"agree": 2, "disagree": 0}, "on_each_pair's_order": {"agree": 1, "disagree": 0}, "mean_difference": -0.06, "mean_absolute_difference_as_percent_of_the_mean_size": 3.9, "mean_absolute_difference_in_changes_between_members_as_percent_of_their_mean_size": 0.0}, "RPBE against r²SCAN+rVV10": {"on_each_member's_sign": {"agree": 2, "disagree": 0}, "on_each_pair's_order": {"agree": 1, "disagree": 0}, "mean_difference": 0.055, "mean_absolute_difference_as_percent_of_the_mean_size": 3.6, "mean_absolute_difference_in_changes_between_members_as_percent_of_their_mean_size": 50.0}}}, {"quantity": "the largest rise on the whole way from the reactants to the products, any desorption included, in eV", "methods_and_checks": ["Plane-wave PAW DFT on slabs in VASP 6.6.1, with no zero-point terms. A learned potential proposed the structures, r²SCAN+rVV10 converged them, and any other method is a single point on those. Where 17 saddles from the same search were set against experiments, mostly for small molecules on silicon and metals, r²SCAN+rVV10's energy from the gas was off by 0.38 eV on average (70% of their mean size), and too low in 16. Against seven measured activation energies of eliminations from silanes, halodisilanes and germanes in the gas, r²SCAN+rVV10 with zero-point terms was off by 0.18 eV on average (8%), and missed our mark on the changes between like reactions (0.28 eV off, or about 100% of their mean size). On those molecules ωB97M-V (7%) and CCSD(T) (5%) met our marks. The highest step of one atom's removal didn't predict the measured activation energies of eight whole etches of Si and SiO₂, and missed our mark. Three of those, all by halogens or their atoms, had a stage for which no path to a stable product was found, and the other five were off by 0.8 eV on average (about 80%). These checks, and any counts of repeated searches, are from calculations in our DFT code, another code. The quickest 26 of 28 steps that were searched afresh in both codes had the same sort of outcome, though in one a search found only a part of the path. Their r²SCAN+rVV10 barriers and other energies differed by a mean 0.018 eV (under 2%), and by at most 0.05 eV but for two reaction energies (0.13 and 0.28 eV), whose searches probably found different products. The other 2 weren't compared. RPBE has no dispersion term, so can put a state that dispersion binds, as it does a large adsorbed molecule, far too high. The methods' agreement is therefore also counted without it."], "members": [{"member": "to *Si (a back bond)", "note": "Its own record lists a doubt.", "r²SCAN+rVV10": 1.59, "HSE06-D3(BJ)": 1.77, "rev-vdW-DF2": 1.53, "RPBE": 1.67}, {"member": "to *SiH (a dimer bond)", "note": "Its own record lists a doubt.", "r²SCAN+rVV10": 1.49, "HSE06-D3(BJ)": 1.59, "rev-vdW-DF2": 1.43, "RPBE": 1.52}], "agreement": {"margin": 0.03, "all methods but RPBE": {"on_each_member's_sign": {"agree": 2, "disagree": 0}, "on_each_pair's_order": {"agree": 1, "disagree": 0}}, "all methods": {"on_each_member's_sign": {"agree": 2, "disagree": 0}, "on_each_pair's_order": {"agree": 1, "disagree": 0}}, "HSE06-D3(BJ) against r²SCAN+rVV10": {"on_each_member's_sign": {"agree": 2, "disagree": 0}, "on_each_pair's_order": {"agree": 1, "disagree": 0}, "mean_difference": 0.14, "mean_absolute_difference_as_percent_of_the_mean_size": 9.1, "mean_absolute_difference_in_changes_between_members_as_percent_of_their_mean_size": 80.0}, "rev-vdW-DF2 against r²SCAN+rVV10": {"on_each_member's_sign": {"agree": 2, "disagree": 0}, "on_each_pair's_order": {"agree": 1, "disagree": 0}, "mean_difference": -0.06, "mean_absolute_difference_as_percent_of_the_mean_size": 3.9, "mean_absolute_difference_in_changes_between_members_as_percent_of_their_mean_size": 0.0}, "RPBE against r²SCAN+rVV10": {"on_each_member's_sign": {"agree": 2, "disagree": 0}, "on_each_pair's_order": {"agree": 1, "disagree": 0}, "mean_difference": 0.055, "mean_absolute_difference_as_percent_of_the_mean_size": 3.6, "mean_absolute_difference_in_changes_between_members_as_percent_of_their_mean_size": 50.0}}}, {"quantity": "the saddle's energy from the gas, in eV", "methods_and_checks": ["Plane-wave PAW DFT on slabs in VASP 6.6.1, with no zero-point terms. A learned potential proposed the structures, r²SCAN+rVV10 converged them, and any other method is a single point on those. Where 17 saddles from the same search were set against experiments, mostly for small molecules on silicon and metals, r²SCAN+rVV10's energy from the gas was off by 0.38 eV on average (70% of their mean size), and too low in 16. Against seven measured activation energies of eliminations from silanes, halodisilanes and germanes in the gas, r²SCAN+rVV10 with zero-point terms was off by 0.18 eV on average (8%), and missed our mark on the changes between like reactions (0.28 eV off, or about 100% of their mean size). On those molecules ωB97M-V (7%) and CCSD(T) (5%) met our marks. The highest step of one atom's removal didn't predict the measured activation energies of eight whole etches of Si and SiO₂, and missed our mark. Three of those, all by halogens or their atoms, had a stage for which no path to a stable product was found, and the other five were off by 0.8 eV on average (about 80%). These checks, and any counts of repeated searches, are from calculations in our DFT code, another code. The quickest 26 of 28 steps that were searched afresh in both codes had the same sort of outcome, though in one a search found only a part of the path. Their r²SCAN+rVV10 barriers and other energies differed by a mean 0.018 eV (under 2%), and by at most 0.05 eV but for two reaction energies (0.13 and 0.28 eV), whose searches probably found different products. The other 2 weren't compared. RPBE has no dispersion term, so can put a state that dispersion binds, as it does a large adsorbed molecule, far too high. The methods' agreement is therefore also counted without it."], "members": [{"member": "to *Si (a back bond)", "note": "Its own record lists a doubt.", "r²SCAN+rVV10": 1.2, "HSE06-D3(BJ)": 1.44, "rev-vdW-DF2": 1.18, "RPBE": 1.6}, {"member": "to *SiH (a dimer bond)", "note": "Its own record lists a doubt.", "r²SCAN+rVV10": 1.1, "HSE06-D3(BJ)": 1.26, "rev-vdW-DF2": 1.07, "RPBE": 1.45}], "agreement": {"margin": 0.03, "all methods but RPBE": {"on_each_member's_sign": {"agree": 2, "disagree": 0}, "on_each_pair's_order": {"agree": 1, "disagree": 0}}, "all methods": {"on_each_member's_sign": {"agree": 2, "disagree": 0}, "on_each_pair's_order": {"agree": 1, "disagree": 0}}, "HSE06-D3(BJ) against r²SCAN+rVV10": {"on_each_member's_sign": {"agree": 2, "disagree": 0}, "on_each_pair's_order": {"agree": 1, "disagree": 0}, "mean_difference": 0.2, "mean_absolute_difference_as_percent_of_the_mean_size": 17.4, "mean_absolute_difference_in_changes_between_members_as_percent_of_their_mean_size": 80.0}, "rev-vdW-DF2 against r²SCAN+rVV10": {"on_each_member's_sign": {"agree": 2, "disagree": 0}, "on_each_pair's_order": {"agree": 1, "disagree": 0}, "mean_difference": -0.025, "mean_absolute_difference_as_percent_of_the_mean_size": 2.2, "mean_absolute_difference_in_changes_between_members_as_percent_of_their_mean_size": 10.0}, "RPBE against r²SCAN+rVV10": {"on_each_member's_sign": {"agree": 2, "disagree": 0}, "on_each_pair's_order": {"agree": 1, "disagree": 0}, "mean_difference": 0.375, "mean_absolute_difference_as_percent_of_the_mean_size": 32.6, "mean_absolute_difference_in_changes_between_members_as_percent_of_their_mean_size": 50.0}}}, {"quantity": "the adsorption energy, in eV", "methods_and_checks": ["Plane-wave PAW DFT on slabs in VASP 6.6.1, with no zero-point terms. A learned potential proposed the structures, r²SCAN+rVV10 converged them, and any other method is a single point on those. Where 17 saddles from the same search were set against experiments, mostly for small molecules on silicon and metals, r²SCAN+rVV10's energy from the gas was off by 0.38 eV on average (70% of their mean size), and too low in 16. Against seven measured activation energies of eliminations from silanes, halodisilanes and germanes in the gas, r²SCAN+rVV10 with zero-point terms was off by 0.18 eV on average (8%), and missed our mark on the changes between like reactions (0.28 eV off, or about 100% of their mean size). On those molecules ωB97M-V (7%) and CCSD(T) (5%) met our marks. The highest step of one atom's removal didn't predict the measured activation energies of eight whole etches of Si and SiO₂, and missed our mark. Three of those, all by halogens or their atoms, had a stage for which no path to a stable product was found, and the other five were off by 0.8 eV on average (about 80%). These checks, and any counts of repeated searches, are from calculations in our DFT code, another code. The quickest 26 of 28 steps that were searched afresh in both codes had the same sort of outcome, though in one a search found only a part of the path. Their r²SCAN+rVV10 barriers and other energies differed by a mean 0.018 eV (under 2%), and by at most 0.05 eV but for two reaction energies (0.13 and 0.28 eV), whose searches probably found different products. The other 2 weren't compared. RPBE has no dispersion term, so can put a state that dispersion binds, as it does a large adsorbed molecule, far too high. The methods' agreement is therefore also counted without it."], "members": [{"member": "to *Si (a back bond)", "note": "Its own record lists a doubt.", "r²SCAN+rVV10": -0.39, "HSE06-D3(BJ)": -0.33, "rev-vdW-DF2": -0.36, "RPBE": -0.07}, {"member": "to *SiH (a dimer bond)", "note": "Its own record lists a doubt.", "r²SCAN+rVV10": -0.39, "HSE06-D3(BJ)": -0.33, "rev-vdW-DF2": -0.36, "RPBE": -0.07}], "agreement": {"margin": 0.03, "all methods but RPBE": {"on_each_member's_sign": {"agree": 2, "disagree": 0}, "on_each_pair's_order": {"agree": 0, "disagree": 0, "too_close_to_tell": 1}}, "all methods": {"on_each_member's_sign": {"agree": 2, "disagree": 0}, "on_each_pair's_order": {"agree": 0, "disagree": 0, "too_close_to_tell": 1}}, "HSE06-D3(BJ) against r²SCAN+rVV10": {"on_each_member's_sign": {"agree": 2, "disagree": 0}, "on_each_pair's_order": {"agree": 0, "disagree": 0, "too_close_to_tell": 1}, "mean_difference": 0.06, "mean_absolute_difference_as_percent_of_the_mean_size": 15.4, "mean_absolute_difference_in_changes_between_members_as_percent_of_their_mean_size": null}, "rev-vdW-DF2 against r²SCAN+rVV10": {"on_each_member's_sign": {"agree": 2, "disagree": 0}, "on_each_pair's_order": {"agree": 0, "disagree": 0, "too_close_to_tell": 1}, "mean_difference": 0.03, "mean_absolute_difference_as_percent_of_the_mean_size": 7.7, "mean_absolute_difference_in_changes_between_members_as_percent_of_their_mean_size": null}, "RPBE against r²SCAN+rVV10": {"on_each_member's_sign": {"agree": 2, "disagree": 0}, "on_each_pair's_order": {"agree": 0, "disagree": 0, "too_close_to_tell": 1}, "mean_difference": 0.32, "mean_absolute_difference_as_percent_of_the_mean_size": 82.1, "mean_absolute_difference_in_changes_between_members_as_percent_of_their_mean_size": null}}}, {"quantity": "the reaction energy, in eV", "methods_and_checks": ["Plane-wave PAW DFT on slabs in VASP 6.6.1, with no zero-point terms. A learned potential proposed the structures, r²SCAN+rVV10 converged them, and any other method is a single point on those. Where 17 saddles from the same search were set against experiments, mostly for small molecules on silicon and metals, r²SCAN+rVV10's energy from the gas was off by 0.38 eV on average (70% of their mean size), and too low in 16. Against seven measured activation energies of eliminations from silanes, halodisilanes and germanes in the gas, r²SCAN+rVV10 with zero-point terms was off by 0.18 eV on average (8%), and missed our mark on the changes between like reactions (0.28 eV off, or about 100% of their mean size). On those molecules ωB97M-V (7%) and CCSD(T) (5%) met our marks. The highest step of one atom's removal didn't predict the measured activation energies of eight whole etches of Si and SiO₂, and missed our mark. Three of those, all by halogens or their atoms, had a stage for which no path to a stable product was found, and the other five were off by 0.8 eV on average (about 80%). These checks, and any counts of repeated searches, are from calculations in our DFT code, another code. The quickest 26 of 28 steps that were searched afresh in both codes had the same sort of outcome, though in one a search found only a part of the path. Their r²SCAN+rVV10 barriers and other energies differed by a mean 0.018 eV (under 2%), and by at most 0.05 eV but for two reaction energies (0.13 and 0.28 eV), whose searches probably found different products. The other 2 weren't compared. RPBE has no dispersion term, so can put a state that dispersion binds, as it does a large adsorbed molecule, far too high. The methods' agreement is therefore also counted without it."], "members": [{"member": "to *Si (a back bond)", "note": "Its own record lists a doubt. It's to the lowest product found, which is at another bond or site than the path. The path's own is -0.76 eV in r²SCAN+rVV10.", "r²SCAN+rVV10": -0.82, "HSE06-D3(BJ)": -0.6, "rev-vdW-DF2": -0.68, "RPBE": -0.3}, {"member": "to *SiH (a dimer bond)", "note": "Its own record lists a doubt.", "r²SCAN+rVV10": -1.45, "HSE06-D3(BJ)": -1.24, "rev-vdW-DF2": -1.29, "RPBE": -0.85}], "agreement": {"margin": 0.03, "all methods but RPBE": {"on_each_member's_sign": {"agree": 2, "disagree": 0}, "on_each_pair's_order": {"agree": 1, "disagree": 0}}, "all methods": {"on_each_member's_sign": {"agree": 2, "disagree": 0}, "on_each_pair's_order": {"agree": 1, "disagree": 0}}, "HSE06-D3(BJ) against r²SCAN+rVV10": {"on_each_member's_sign": {"agree": 2, "disagree": 0}, "on_each_pair's_order": {"agree": 1, "disagree": 0}, "mean_difference": 0.215, "mean_absolute_difference_as_percent_of_the_mean_size": 18.9, "mean_absolute_difference_in_changes_between_members_as_percent_of_their_mean_size": 1.6}, "rev-vdW-DF2 against r²SCAN+rVV10": {"on_each_member's_sign": {"agree": 2, "disagree": 0}, "on_each_pair's_order": {"agree": 1, "disagree": 0}, "mean_difference": 0.15, "mean_absolute_difference_as_percent_of_the_mean_size": 13.2, "mean_absolute_difference_in_changes_between_members_as_percent_of_their_mean_size": 3.2}, "RPBE against r²SCAN+rVV10": {"on_each_member's_sign": {"agree": 2, "disagree": 0}, "on_each_pair's_order": {"agree": 1, "disagree": 0}, "mean_difference": 0.56, "mean_absolute_difference_as_percent_of_the_mean_size": 49.3, "mean_absolute_difference_in_changes_between_members_as_percent_of_their_mean_size": 12.7}}}]}